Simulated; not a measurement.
{"formula": "LaPdGa3Ge", "space_group": "I4mm", "property": "orbital make-up of the electronic states", "method": {"name": "r²SCAN, with Löwdin's projections of the states", "program": "our DFT code", "known_error": "In our tests on 61 crystals, our DFT code and VASP agreed within 0.05 eV on a centre and 1 point on a share nine times in ten, but another choice of orbitals often changes a share by 10 to 60% of itself, and typically moves a centre by 0.1 eV, or by 0.3 for an early metal's d and 0.7 for a metal's p."}, "notes": ["Our DFT code projects the states on free atoms' orbitals, made orthogonal by Löwdin's method, and our own script averages over energy, so counts and shares are approximate.", "A shell's centre is the mean energy of the middle 80% of its filled states, over all its element's atoms, and its marks are the means around their 10% and 90% points. Its count includes its share of the bonds, so a formally empty shell has one too.", "Energies are from the Fermi level, and states are counted down to −12 eV, or −17 for La 5d, Ga 4s, Ga 4p, Ge 4s and Ge 4p. A shell may have gaps between its marks, so its centre is a mean and needn't be a level. Weight in a distant band can pull a mark far out, and the centre too.", "Densities of states are of both spins, and are converged to about 5%, except beside narrow peaks and in dips. Those at the Fermi level are averaged over about 0.1 eV, so beside a steep edge they take in its tail.", "The rest of the states lies in shells that aren't named, such as most elements' outer s, or in no orbital, as between the atoms. Most metals' empty p shells aren't projected on, so their neighbours' counts and shares take in part of that weight.", "The d shell of La is wide enough to take in part of the neighbours' states, so its weight in the filled states and at the Fermi level can be too high.", "The f shell of La is empty in the free atom, so its count is mixed in from other states, and its weight in the filled states and at the Fermi level depends much on the projection."], "structure": {"cell": {"a": 4.355, "c": 25.547}, "sites": [["La", "2a", 0, 0, 0], ["La", "2a", 0, 0, 0.2919], ["Pd", "2a", 0, 0, 0.145], ["Pd", "2a", 0, 0, 0.8544], ["Ga", "4b", 0, 0.5, 0.0893], ["Ga", "4b", 0, 0.5, 0.1954], ["Ga", "4b", 0, 0.5, 0.401], ["Ge", "2a", 0, 0, 0.4702], ["Ge", "2a", 0, 0, 0.7591]], "relaxed_in": "r²SCAN", "starting_structure": "a calculated one, made by putting other elements into a structure from the Materials Project or the Crystallography Open Database and relaxing it with the learned potential PET-OMat"}, "values": {"filled_shells": {"La 5d": {"electrons_per_atom": 2.2, "centre_eV": -2.74, "lower_mark_eV": -7.5, "upper_mark_eV": -0.5}, "La 4f": {"electrons_per_atom": 0.2, "centre_eV": -1.49, "lower_mark_eV": -5.0, "upper_mark_eV": -0.2}, "Pd 4d": {"electrons_per_atom": 9.2, "centre_eV": -4.0, "lower_mark_eV": -5.6, "upper_mark_eV": -2.4}, "Ga 4s": {"electrons_per_atom": 1.1, "centre_eV": -6.21, "lower_mark_eV": -9.4, "upper_mark_eV": -1.8}, "Ga 4p": {"electrons_per_atom": 1.9, "centre_eV": -3.36, "lower_mark_eV": -8.3, "upper_mark_eV": -0.6}, "Ge 4s": {"electrons_per_atom": 1.3, "centre_eV": -8.4, "lower_mark_eV": -10.4, "upper_mark_eV": -4.2}, "Ge 4p": {"electrons_per_atom": 2.7, "centre_eV": -2.9, "lower_mark_eV": -6.8, "upper_mark_eV": -0.8}}, "states_at_the_fermi_level_per_eV_per_atom": 0.35, "mean_states_per_eV_per_atom_in_ranges_from_the_fermi_level": {"−1.5 to 0 eV": 0.41, "−0.3 to 0 eV": 0.39, "0 to 0.3 eV": 0.39, "0 to 1.5 eV": 0.33}, "shares_at_the_fermi_level_percent": {"Ga 4p": 37, "La 5d": 18, "Ge 4p": 14, "Ga 4s": 11, "Pd 4d": 8, "La 4f": 6, "Ge 4s": 2, "the rest": 4}, "states_at_the_fermi_level_per_eV_per_atom_of_its_element": {"La 5d": 0.38, "La 4f": 0.13, "Pd 4d": 0.16, "Ga 4s": 0.081, "Ga 4p": 0.26, "Ge 4s": 0.04, "Ge 4p": 0.3}}, "ground_state": {"method": "r²SCAN", "program": "our DFT code", "energy_above_hull_meV_per_atom": 51, "magnetic_order": "none"}, "notes_on_the_results": {"notes": ["Within 1.5 eV of the Fermi level the density of states, per eV and atom and averaged over about 0.1 eV, is highest (0.49) at the upper end of that range. Within 1.5 eV of the Fermi level it is lowest (0.16) at +1.30 eV."]}, "run_times": {"this_property": ["Our DFT code, r²SCAN single point with density of states (12 atoms, 8×8×8 k-mesh, 15×15×15 k-mesh for the density of states): 77 s on 16 vCPUs (AMD EPYC)."]}}